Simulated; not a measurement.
{"formula": "SrCaN", "space_group": "P3m1", "property": "relaxed structure and formation energy", "method": {"name": "r²SCAN+rVV10", "program": "dft", "known_error": "On layered crystals in our tests, it missed measured formation enthalpies by 0.08 eV per atom and volumes by 1.9% on average. Its competing phases and elements may have used any of our builds. Put on one zero, their energies agreed within 0.13 meV per atom in nine of ten, but about one magnetic run in fifty ended in another state."}, "notes": ["A learned potential took the relaxation's first steps, and DFT finished it. No distortion of lower symmetry was looked for, except any that an order of spins or orbitals brings, so the crystal may be unstable against one.", "The hull is built from a list of measured and predicted phases of these elements, in the same method. Most of those were relaxed by a learned potential and then loosely by DFT, which in a few left the potential's cell as it was.", "The states at the Fermi level are averaged over about 0.1 eV.", "The formation energy is relative to fcc Sr (ferromagnetic in r²SCAN+rVV10, unlike the real metal; the moments lower that metal by about 8 meV per Sr atom), fcc Ca and N₂ molecules."], "caution": "Some of these results are doubtful; see the notes after them.", "structure": {"cell": {"a": 3.693, "c": 6.705}, "sites": [["Sr", "1a", 0, 0, 0], ["Ca", "1b", "1/3", "2/3", 0.3899], ["N", "1c", "2/3", "1/3", 0.2103]], "relaxed_in": "r²SCAN+rVV10", "before_relaxation": {"source": "a calculated one from the Alexandria database", "space_group": "P3m1", "cell": {"a": 3.728, "c": 6.717}, "sites": [["Sr", "1a", 0, 0, 0], ["Ca", "1b", "1/3", "2/3", 0.3917], ["N", "1c", "2/3", "1/3", 0.2117]]}}, "values": {"formation_energy_eV_per_atom": -0.806, "energy_above_hull_meV_per_atom": 22, "cohesive_energy_eV_per_atom": 3.79, "band_gap_eV": 0.0, "states_at_fermi_level_per_eV_per_atom": 0.27, "unenhanced_sommerfeld_coefficient_mJ_per_K2_per_mol_of_atoms": 0.63, "density_g_per_cm3": 2.97, "volume_Å3_per_atom": 26.4, "magnetic_order": "none", "dimensions_of_bonding": 2, "is_polar": true, "nearest_neighbours_Å": {"Ca–N": 2.45, "Sr–N": 2.56}, "neighbours": {"Sr": "3 N at 2.56 Å [SrN₃, with angles of 92°]", "Ca": "3 N at 2.45 Å [CaN₃, with angles of 98°]", "N": "3 Ca at 2.45 Å and 3 Sr at 2.56 Å [NCa₃Sr₃ octahedron, angles 85 to 98°]"}, "shortest_distances_of_other_pairs_Å": {"Sr–Ca": 3.37, "Sr–Sr": 3.69, "Ca–Ca": 3.69}, "lowest_mixture_of_other_formulas": [{"formula": "Ca2N", "space_group": "R-3m", "share_of_atoms": 0.5, "formation_energy_eV_per_atom": -0.931, "structure_is_from": "the Materials Project"}, {"formula": "Sr2N", "space_group": "R-3m", "share_of_atoms": 0.5, "formation_energy_eV_per_atom": -0.724, "structure_is_from": "the Materials Project"}], "energy_above_that_mixture_meV_per_atom": 22}, "notes_on_the_results": {"notes": ["Through its 3 N, Sr shares edges with 3 Ca, and corners with 6 Sr (Sr–N–Sr 92°) and 3 Ca. Through its 3 N, Ca shares edges with 3 Sr, and corners with 3 Sr and 6 Ca (Ca–N–Ca 98°).", "The strongest bonds, judged by their lengths, form layers, and the shortest contact between those is Sr–Ca at 4.61 Å.", "Another structure of this formula, one from Alexandria in space group C2/m, lies 17 meV per atom below the crystal. That structure has a formation energy of −0.822 eV per atom and 26.5 Å³ per atom, and is listed with 6 atoms in its primitive cell. On its own mesh of k-points, that structure's gap is zero in r²SCAN+rVV10.", "No moments survive from a start with parallel spins."]}, "run_times": {"relaxation_and_ground_state": ["The learned potential PET-MAD, first guess at the structure, which DFT may not use (3 atoms): 14 s on 4 vCPUs (AMD EPYC).", "r²SCAN+rVV10 single point, 3 runs (3 atoms): from 4 s (450 k-points, light settings) to 8 s (144 k-points, spin-polarised) on 4 vCPUs (Intel Xeon), summing to 18 s.", "r²SCAN+rVV10 relaxation (3 atoms, 576 k-points, 6 steps): 12 s on 4 vCPUs (Intel Xeon).", "r²SCAN+rVV10 relaxation (3 atoms, 3,087 k-points, 4 steps): 9 s on 16 vCPUs (AMD EPYC).", "r²SCAN+rVV10 single point with band energies (3 atoms, 648 k-points, bands at 323 k-points): 9 s on 4 vCPUs (Intel Xeon).", "Together these used 5.9 vCPU-minutes."]}}